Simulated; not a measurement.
{"formula": "AlAsS4", "space_group": "I222", "property": "second-order optical susceptibility", "method": {"name": "r²SCAN perturbation theory to third order, for the electrons at low frequency with the ions held, on the structure from r²SCAN+rVV10", "program": "The DFT code, with our own scripts for the figures over directions", "known_error": "In our tests on 17 crystals with gaps over 1.5 eV in r²SCAN, a main entry was typically 15% from the one measured with infrared light and at worst 3 times it, in NaNO₂, and small entries were far rougher."}, "notes": ["The response has local fields but no excitons, and keeps r²SCAN's own gap, which is about 2.1 eV on its k-mesh, though a mesh can miss the band edges.", "d is half of χ⁽²⁾, in Voigt's notation with x, y and z along a, b and c. Symmetry, and Kleinman's at low frequency, gives the entries that aren't listed, and all change sign in the inverted crystal.", "A powder's d is Kurtz and Perry's root mean square over orientations, which ignores phase matching. The largest d is a size, without its sign.", "The remaining notes are on the crystal's structure and ground state.", "The gap in r²SCAN+rVV10 is typically 20 to 30% too narrow, by our tests."], "caution": "The crystal's structure or ground state is in some doubt; see the notes after the results.", "values": {"powder_d_pm_per_V": 8.89, "largest_d_with_pump_and_harmonic_polarised_alike_pm_per_V": 12.1, "light_polarised_for_that_d": "at θ = 55° from z and φ = 45° from x", "d_pm_per_V": {"d14": 10.5}, "refractive_indices_for_light_polarised": {"along a": 2.272, "along b": 1.915, "along c": 2.005}, "miller_ratio_pm_per_V": 0.251}, "structure": {"cell": {"a": 5.825, "b": 5.914, "c": 8.911}, "sites": [["Al", "2a", 0, 0, 0], ["As", "2b", 0.5, 0, 0], ["S", "8k", 0.2383, 0.2923, 0.3714]], "relaxed_in": "r²SCAN+rVV10", "starting_structure": "a guess, made by putting other elements into another crystal's structure, and relaxing or resizing it with learned potentials"}, "ground_state": {"method": "r²SCAN+rVV10", "program": "dft", "energy_above_hull_meV_per_atom": 101, "magnetic_order": "none"}, "notes_on_the_results": {"notes": ["Miller's ratio is the powder's d over the cube of the mean linear susceptibility. The run bounds its own numerical error at 0.01 pm/V in an entry of d.", "The remaining notes are on the crystal's structure and ground state.", "Another structure of this formula, one built by analogy with a form of AlPS₄, in space group P-42c, lies 14 meV per atom below the crystal."]}, "run_times": {"this_property": ["r²SCAN DFPT Raman tensors and χ⁽²⁾ with their ground state (6 atoms, 4×4×4 k-mesh, further k-points of its own for the field's response): 48 s on 16 vCPUs (Intel Xeon)."]}}